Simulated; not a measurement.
{"material": "amorphous Ti₈₈Nb₁₂ oxide", "family": "amorphous high-κ oxides", "design": {"base": "Ti", "second": "Nb", "second_percent": 12, "third": null, "third_percent": 0, "fourth": null, "fourth_percent": 0, "nitrogen": 0}, "nominal_atomic_percent": {"Nb": 3.92, "O": 67.32, "Ti": 28.76}, "method": "One cell of this glass, which learned potentials quenched from the melt and DFT then relaxed. One cell's values scatter about the glass's. Springs kept the hot anions from pairing. So fast a quench leaves more disorder than a real glass has, and the composition may really crystallise or unmix. VASP then calculated the cells in r²SCAN+rVV10 at one k-point, without spin. A cell counts as relaxed if no force is over 0.15 eV/Å. A learned potential proposes how the ions follow a strain or a field, and directions in which it slides are pinned. That can leave one cell's modulus a fifth too high. The moduli are Voigt's averages, an upper bound. Neighbours are counted within 1.32 times the cation's usual distance to its three nearest anions, and their means are over the cations. The mean bond length averages each kind of bond's median. The formation energy is from the elements' crystals and molecules, whose runs had their own cutoff and k-meshes, with no correction. The electrons' responses are plain r²SCAN's. The spectrum is of independent electrons on a finer mesh, with the empty bands raised by HSE06's shift. Tauc's line is fitted where α is 30,000 to 200,000 per cm, and no gap is given where it ends well below the cells' lowest transitions. The index is at 633 nm, from ε∞ in a finite field, with that spectrum's dispersion.", "check_against_measurements": {"summary": "Against measurements on dense films and bulk glasses of oxides and oxynitrides, this method's mean error, and its root-mean-square error in a change, were: density 1% low and 5% (45 cases); Young's modulus 18% low and 21% (29 cases); index 1% high and 3% (34 cases); dielectric constant κ 3% low and 37% (76 cases); Tauc gap 13% low and 23% (31 cases, and 1 with no value). Over amorphous materials of all sorts, they were 1% high and 2% for 50 bond lengths, and 1% high and 13% for 53 coordination numbers. No formation energy or thermal conductivity was compared.", "properties": {"density": {"bar": "met", "least_change_taken_as_resolved": "12%"}, "Young's modulus": {"bar": "missed, with an error in a change of 21% (23% among films), against a bar of 11% and 64% for predicting no change", "least_change_taken_as_resolved": "26%"}, "refractive index": {"bar": "missed, with an error in a change of 4.1% among films, against a bar of 3.5% and 19% for predicting no change", "least_change_taken_as_resolved": "7%"}, "dielectric constant κ": {"bar": "missed, with an error in a change of 37% (45% among films), against a bar of 15% and 90% for predicting no change", "least_change_taken_as_resolved": "57%"}, "Tauc gap": {"bar": "missed, with an error in a change of 23%, against a bar of 9% and 39% for predicting no change", "least_change_taken_as_resolved": "26%"}, "mean bond length": {"bar": "missed, with an error in a change of 2.7% among films, against a bar of 2% and 22% for predicting no change", "least_change_taken_as_resolved": "4%"}, "mean coordination number": {"bar": "missed, with an error in a change of 13% (15% among films), against a bar of 10% and 69% for predicting no change", "least_change_taken_as_resolved": "17%"}}}, "atoms_in_the_cell": {"Nb": 4, "O": 68, "Ti": 29}, "density_g_per_cm3": 4.087, "youngs_modulus_gpa": 95.105, "mean_coordination": 5.636, "mean_bond_length_angstrom": 1.94, "formation_energy_ev_per_atom": -3.22, "static_dielectric_constant": 29.014, "refractive_index": 2.426, "tauc_gap_ev": 4.019, "bulk_modulus_gpa": 93.613, "shear_modulus_gpa": 35.736, "electronic_dielectric_constant": 5.527, "hse06_gap_between_levels_at_gamma_ev": 4.063, "failures": [], "structure_from_the_learned_potential": {"cubic_cell_side_angstrom": 10.483, "positions_angstrom": {"Nb": [[9.309, 8.884, 1.579], [2.437, 3.847, 2.734], [7.195, 5.084, 3.201], [9.811, 0.993, 9.936]], "O": [[9.345, 2.37, 0.719], [0.864, 5.052, 8.227], [4.03, 7.373, 2.676], [9.599, 7.984, 3.14], [3.947, 6.296, 0.01], [7.284, 1.141, 6.417], [8.679, 5.876, 1.622], [2.897, 9.237, 8.595], [7.471, 6.427, 6.869], [6.093, 0.09, 8.88], [10.359, 0.039, 1.49], [1.348, 6.9, 4.07], [8.51, 2.704, 5.188], [2.649, 5.822, 6.262], [6.752, 1.075, 0.808], [4.59, 0.144, 6.532], [0.157, 4.747, 0.093], [2.782, 8.652, 0.429], [3.845, 8.444, 5.059], [0.093, 8.085, 0.455], [2.181, 5.347, 1.495], [8.851, 5.156, 4.1], [6.379, 7.179, 9.408], [6.161, 4.114, 4.412], [3.495, 5.222, 3.703], [0.229, 2.653, 6.273], [2.009, 2.066, 2.093], [5.637, 2.802, 9.876], [5.457, 9.338, 2.996], [5.155, 9.14, 0.046], [4.087, 2.173, 4.766], [0.454, 2.525, 9.133], [4.089, 3.782, 1.884], [5.104, 6.466, 5.496], [6.09, 5.626, 1.425], [9.045, 6.532, 9.033], [1.902, 0.543, 7.052], [4.696, 8.048, 7.658], [9.791, 0.647, 7.823], [8.816, 3.915, 7.587], [6.822, 6.881, 3.578], [7.974, 4.494, 10.088], [2.702, 2.986, 7.267], [7.639, 8.097, 0.849], [10.015, 1.724, 3.535], [2.934, 3.992, 9.585], [6.574, 1.402, 3.937], [2.255, 9.709, 2.689], [1.63, 0.672, 4.584], [2.081, 7.019, 9.141], [10.436, 8.688, 8.16], [3.612, 1.493, 9.309], [1.802, 3.412, 4.644], [0.14, 5.127, 5.577], [8.051, 10.258, 2.77], [4.442, 0.564, 1.529], [0.275, 4.1, 2.782], [7.623, 8.955, 7.921], [5.426, 2.874, 7.035], [6.589, 9.014, 5.547], [4.954, 5.129, 8.165], [7.687, 3.547, 2.019], [8.19, 1.956, 9.075], [9.495, 10.321, 5.356], [1.664, 8.758, 6.14], [8.621, 9.974, 10.184], [9.689, 7.748, 5.918], [1.101, 0.179, 9.686]], "Ti": [[9.514, 4.208, 1.462], [2.461, 1.858, 5.583], [1.118, 0.699, 2.787], [10.119, 3.496, 4.628], [8.733, 7.553, 7.497], [8.555, 0.898, 4.28], [1.906, 1.611, 8.614], [6.265, 0.395, 2.497], [3.713, 9.175, 1.908], [10.113, 6.721, 4.488], [5.761, 2.54, 5.305], [6.324, 10.219, 6.981], [5.038, 0.89, 10.285], [9.617, 4.798, 8.919], [1.232, 8.619, 9.561], [3.322, 9.28, 6.772], [8.948, 2.166, 7.078], [4.453, 3.439, 8.486], [5.678, 6.478, 7.185], [6.956, 9.027, 9.728], [4.172, 5.751, 1.744], [7.381, 6.227, 0.24], [7.407, 2.718, 0.071], [1.988, 5.368, 10.048], [3.054, 6.726, 4.709], [4.009, 7.934, 9.542], [5.653, 8.055, 4.402], [1.53, 4.496, 6.628], [0.273, 9.781, 6.632]]}}, "structure_relaxed_by_dft": {"cubic_cell_side_angstrom": 10.499, "positions_angstrom": {"Nb": [[9.316, 8.897, 1.575], [2.435, 3.84, 2.75], [7.199, 5.084, 3.207], [9.82, 1.014, 9.982]], "O": [[9.375, 2.394, 0.748], [0.87, 5.056, 8.25], [4.013, 7.373, 2.696], [9.625, 7.995, 3.132], [3.954, 6.314, 0.006], [7.278, 1.157, 6.444], [8.678, 5.877, 1.628], [2.899, 9.262, 8.609], [7.489, 6.443, 6.882], [6.106, 0.097, 8.891], [10.378, 0.045, 1.489], [1.349, 6.907, 4.09], [8.538, 2.696, 5.191], [2.649, 5.826, 6.26], [6.748, 1.099, 0.815], [4.606, 0.136, 6.549], [0.152, 4.766, 0.097], [2.785, 8.681, 0.434], [3.857, 8.452, 5.07], [0.085, 8.101, 0.44], [2.189, 5.351, 1.494], [8.877, 5.127, 4.075], [6.403, 7.184, 9.422], [6.167, 4.1, 4.415], [3.498, 5.215, 3.708], [0.238, 2.668, 6.28], [2.018, 2.057, 2.12], [5.654, 2.809, 9.872], [5.46, 9.339, 3.008], [5.172, 9.156, 0.033], [4.064, 2.173, 4.745], [0.464, 2.525, 9.182], [4.094, 3.795, 1.872], [5.118, 6.47, 5.508], [6.09, 5.634, 1.439], [9.09, 6.547, 9.018], [1.907, 0.554, 7.061], [4.697, 8.048, 7.682], [9.82, 0.664, 7.834], [8.842, 3.909, 7.603], [6.841, 6.881, 3.591], [7.975, 4.52, 10.088], [2.695, 2.992, 7.272], [7.656, 8.098, 0.843], [10.028, 1.729, 3.523], [2.952, 4.017, 9.587], [6.586, 1.396, 3.939], [2.272, 9.733, 2.719], [1.592, 0.668, 4.616], [2.087, 7.043, 9.154], [10.463, 8.716, 8.157], [3.624, 1.505, 9.314], [1.805, 3.425, 4.663], [0.132, 5.13, 5.588], [8.062, 10.269, 2.755], [4.45, 0.54, 1.523], [0.312, 4.114, 2.79], [7.638, 8.964, 7.937], [5.4, 2.871, 7.025], [6.618, 9.023, 5.554], [4.968, 5.132, 8.17], [7.679, 3.553, 2.002], [8.223, 1.968, 9.122], [9.503, 10.354, 5.36], [1.672, 8.782, 6.155], [8.619, 10.006, 10.206], [9.712, 7.756, 5.908], [1.095, 0.172, 9.703]], "Ti": [[9.55, 4.223, 1.473], [2.448, 1.866, 5.594], [1.12, 0.689, 2.809], [10.143, 3.509, 4.639], [8.758, 7.566, 7.491], [8.574, 0.91, 4.268], [1.91, 1.597, 8.639], [6.273, 0.379, 2.498], [3.72, 9.179, 1.921], [10.121, 6.72, 4.482], [5.743, 2.526, 5.296], [6.338, 10.231, 6.998], [5.057, 0.892, 10.297], [9.634, 4.81, 8.933], [1.222, 8.645, 9.571], [3.333, 9.284, 6.788], [8.957, 2.159, 7.09], [4.454, 3.436, 8.491], [5.693, 6.48, 7.201], [6.971, 9.038, 9.74], [4.152, 5.744, 1.75], [7.366, 6.231, 0.252], [7.405, 2.758, 0.097], [1.997, 5.388, 10.06], [3.065, 6.738, 4.707], [4.003, 7.948, 9.558], [5.678, 8.059, 4.421], [1.534, 4.504, 6.648], [0.282, 9.826, 6.633]]}}, "run_times": ["melt and quench on the learned potential PET-MAD-S 1.6 (with VASP's single points, to correct its pressure), 4 runs (101 atoms): 4,571 to 5,472 s each on 4 vCPUs (AMD EPYC, Intel Xeon).", "r²SCAN+rVV10 relaxation in VASP, 6 runs (101 atoms): 389 to 7,276 s each on 16 vCPUs (AMD EPYC, Intel Xeon).", "r²SCAN response to a field in VASP, 4 runs (101 atoms): 1,120 to 1,563 s each on 16 vCPUs (AMD EPYC, Intel Xeon).", "r²SCAN+rVV10 force constants in VASP, 4 runs (101 atoms): 713 to 2,351 s each on 16 vCPUs (AMD EPYC).", "r²SCAN+rVV10 elastic constants in VASP, 6 runs (101 atoms): 888 to 2,995 s each on 16 vCPUs (AMD EPYC, Intel Xeon).", "HSE06 levels in VASP, 4 runs (101 atoms): 236 to 355 s each on 16 vCPUs (AMD EPYC, Intel Xeon).", "r²SCAN optical spectrum in VASP, 4 runs (101 atoms): 404 to 1,074 s each on 16 vCPUs (AMD EPYC).", "melt and quench on the learned potential PET-MAD-S 1.6, 2 runs (101 atoms): 8,008 to 8,688 s each on 4 vCPUs (AMD EPYC)."]}